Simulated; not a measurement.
{"formula": "SrIn2Sn", "space_group": "P2_1/m", "property": "orbital make-up of the electronic states", "method": {"name": "r²SCAN, with Löwdin's projections of the states", "program": "our DFT code", "known_error": "In our tests on 61 crystals, our DFT code and VASP agreed within 0.05 eV on a centre and 1 point on a share nine times in ten, but another choice of orbitals often changes a share by 10 to 60% of itself, and typically moves a centre by 0.1 eV, or by 0.3 for an early metal's d and 0.7 for a metal's p."}, "notes": ["Our DFT code projects the states on free atoms' orbitals, made orthogonal by Löwdin's method, and our own script averages over energy, so counts and shares are approximate.", "A shell's centre is the mean energy of the middle 80% of its filled states, over all its element's atoms, and its marks are the means around their 10% and 90% points. Its count includes its share of the bonds, so a formally empty shell has one too.", "Energies are from the Fermi level, and states are counted down to −17 eV. A shell may have gaps between its marks, so its centre is a mean and needn't be a level. Weight in a distant band can pull a mark far out, and the centre too.", "Densities of states are of both spins, and are converged to about 5%, except beside narrow peaks and in dips. Those at the Fermi level are averaged over about 0.1 eV, so beside a steep edge they take in its tail.", "The rest of the states lies in shells that aren't named, such as most elements' outer s, or in no orbital, as between the atoms. Most metals' empty p shells aren't projected on, so their neighbours' counts and shares take in part of that weight.", "The empty d shell of Sr is projected on for the shares, and not for the counts.", "The d shell of Sr is wide enough to take in part of the neighbours' states, so its weight at the Fermi level can be too high.", "These states are calculated without spin–orbit coupling, which would split In 5p and Sn 5p.", "The remaining notes are on the crystal's structure and ground state.", "r²SCAN puts grey tin, the reference for Sn, about 0.1 eV per atom too far below white tin, the metal (against the real difference in Mehl et al., arXiv:2010.07168). So a metal's formation energy can be about 0.1 eV too high for each Sn atom, as our fit to measured intermetallics also finds, with a wide scatter. That changes its energy above the hull only where elemental Sn is a competing phase."], "structure": {"cell": {"a": 5.102, "b": 4.882, "c": 10.229, "beta": 101.76}, "sites": [["Sr", "2e", 0.1009, 0.25, 0.2076], ["In", "2e", 0.5686, 0.25, 0.9448], ["In", "2e", 0.7423, 0.25, 0.505], ["Sn", "2e", 0.3142, 0.25, 0.6666]], "relaxed_in": "r²SCAN", "starting_structure": "a calculated one from the Alexandria database"}, "values": {"filled_shells": {"In 5s": {"electrons_per_atom": 1.3, "centre_eV": -5.5, "lower_mark_eV": -8.9, "upper_mark_eV": -1.5}, "In 5p": {"electrons_per_atom": 2.2, "centre_eV": -2.89, "lower_mark_eV": -7.8, "upper_mark_eV": -0.6}, "Sn 5s": {"electrons_per_atom": 1.4, "centre_eV": -7.73, "lower_mark_eV": -9.7, "upper_mark_eV": -3.6}, "Sn 5p": {"electrons_per_atom": 3.0, "centre_eV": -3.07, "lower_mark_eV": -6.4, "upper_mark_eV": -1.0}}, "states_at_the_fermi_level_per_eV_per_atom": 0.29, "mean_states_per_eV_per_atom_in_ranges_from_the_fermi_level": {"−1.5 to 0 eV": 0.39, "−0.3 to 0 eV": 0.27, "0 to 0.3 eV": 0.34, "0 to 1.5 eV": 0.49}, "shares_at_the_fermi_level_percent": {"In 5p": 41, "Sr 4d": 25, "Sn 5p": 14, "In 5s": 11, "Sn 5s": 4, "the rest": 5}, "states_at_the_fermi_level_per_eV_per_atom_of_its_element": {"Sr 4d": 0.29, "In 5s": 0.063, "In 5p": 0.24, "Sn 5s": 0.045, "Sn 5p": 0.16}}, "ground_state": {"method": "r²SCAN", "program": "our DFT code", "energy_above_hull_meV_per_atom": 71, "magnetic_order": "none"}, "notes_on_the_results": {"notes": ["Within 1.5 eV of the Fermi level the density of states, per eV and atom and averaged over about 0.1 eV, is highest (0.67) at +1.45 eV. Within 1.5 eV of the Fermi level it is lowest (0.24) at −0.05 eV."]}, "run_times": {"this_property": ["Our DFT code, r²SCAN single point with density of states, 2 runs (8 atoms, 196 k-points, 1,274-point k-mesh for the density of states): 35 to 37 s each on 16 vCPUs (AMD EPYC).", "Of these, the runs added for the analysis of the shells (methods run: r²SCAN) used 9.3 vCPU-minutes.", "Of these, the runs added for the analysis of the Fermi level (methods run: r²SCAN) used 9.9 vCPU-minutes.", "A calculation may also rest on runs that weren't added for it."]}}